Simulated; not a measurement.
{"formula": "Nd2Pt2O7", "space_group": "Fd-3m", "property": "refractive index and optical absorption", "method": {"name": "r²SCAN by independent particles, moved to HSE06's gap, without excitons, local fields, phonons or spin–orbit coupling", "program": "our DFT code"}, "notes": ["If p, d or f levels of Pt form a band edge, spin–orbit coupling mixes them, which can brighten a weak or forbidden transition, though not one that parity forbids. The 4f electrons of Nd are held in the core, so every transition from or to them is missing, and the real crystal can absorb light below these onsets.", "If this gap lies between the filled and the empty d levels of Pt, excitations within that shell can absorb light far below it.", "The onsets share the error of HSE06's gap. We have no test on such crystals, and in our tests on nine compounds of Pd, Pt or Ir without moments, none an oxide, fluoride or chloride, HSE06 missed the measured gap by 0.3 eV on average, either way.", "The remaining notes are on the crystal's structure and ground state.", "Nd is calculated as trivalent, with its 4f electrons held in the core, so their moment and levels are left out. Its PAW file is pslibrary's, regenerated with an added f projector that was set by agreement with VASP.", "In our tests on compounds of Rh, Ir, Pd, Pt or Au with oxygen or a halogen, the gap in r²SCAN was typically 30 to 50% narrower than HSE06's, which may itself be too wide.", "The ground state's values with spin–orbit coupling are our DFT code's without it, plus the changes that VASP finds in r²SCAN, since our DFT code can't add it with our PAW files that hold 4f electrons in the core."], "caution": "Some of these results are doubtful; see the notes after them.", "values": {"refractive_index_at_long_wavelengths": 2.41, "electronic_permittivity": 5.8, "refractive_index_at_589_nm": 2.52, "abbe_number": 16, "onset_of_direct_absorption_at_1_per_μm_eV": 3.25, "onset_above_band_gap_eV": 0.58, "onset_of_direct_absorption_at_10_per_μm_eV": 4.13, "direct_absorption_at_589_nm_per_μm": 0, "efficiency_of_an_ideal_solar_cell_0.5_μm_thick_by_direct_absorption_percent": 2.1}, "structure": {"origin_choice": 2, "cell": {"a": 10.428}, "sites": [["Nd", "16c", 0, 0, 0], ["Pt", "16d", 0.5, 0.5, 0.5], ["O", "8a", 0.125, 0.125, 0.125], ["O", "48f", 0.4161, 0.125, 0.125]], "relaxed_in": "r²SCAN", "starting_structure": "a measured one from the Crystallography Open Database"}, "ground_state": {"method": "r²SCAN", "program": "our DFT code", "energy_above_hull_meV_per_atom": 0, "magnetic_order_without_4f_moments": "none"}, "notes_on_the_results": {"notes": ["Every transition is moved up by 1.34 eV, which makes the least direct gap 3.14 eV, as in HSE06. The band gap in HSE06 is 2.67 eV, and without phonons nothing is absorbed between the two.", "The transition across r²SCAN's least direct gap, at Γ, is forbidden or nearly so: its Kane energy 2|p|²/m is under 0.01 eV. The first transition at that point whose mean Kane energy is 1 eV or more lies 1.58 eV higher.", "Up to 10 eV, the mean ε₂, smoothed, has peaks of 8.2 at 4.8 eV and 6.4 at 6.4 eV.", "Sunlight (AM1.5G) offers 4.3 mA/cm² above the band gap of 2.67 eV, of which a film 500 nm thick on a mirror, with no reflection at its front, absorbs 1.0 by direct transitions. With only the radiative loss of a perfect absorber with that gap, a film's efficiency would be 2.1%. With so indirect a gap a real film also absorbs with a phonon's help, as silicon does, and could be far more efficient.", "Spin–orbit coupling, which is left out, narrows the least direct gap by an estimated 0.28 eV, and may move the onsets by as much."], "on_the_method": {"known_error": "We have no test with 4f electrons held in the core, and in our tests on 54 other crystals with direct gaps over 1.2 eV, it missed the refractive index measured below the gap by 3% on average."}}, "run_times": {"this_property": ["Our DFT code, HSE06 single point (22 atoms, 4×4×4 k-mesh): 28 s on 16 vCPUs (AMD EPYC).", "Our DFT code, r²SCAN single point with independent-particle optics, 2 runs (22 atoms, 4×4×4 k-mesh): 21 s (1 k-point for the optics, 71 empty bands) and 2.9 min (103 empty bands) on 4 vCPUs (AMD EPYC).", "Together these used 20 vCPU-minutes."]}}